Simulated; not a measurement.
{"conductor": "RuAl (CsCl type)", "boundary": "Σ7 (321)[-111] symmetric tilt boundary", "disorientation_deg": 38.2, "guest": "Cu in place of Ru", "series": ["The resistance that guests add to the Σ7 (321)[-111] symmetric tilt boundary of RuAl (CsCl type)", "The resistance that Cu adds to conductors' grain boundaries"], "method": "Landauer transmission at zero bias between two semi-infinite perfect crystals, from plane-wave PAW DFT in our DFT code, in r²SCAN, PBEsol and LAK (the meta-GGA of Lebeda, Aschebrock and Kümmel), all on one structure. The junction's potential comes from a slab of 122 atoms, with about 15 Å or more of each crystal, k-points that span 38 Å or more, a Gaussian smearing of 0.1 eV and no search for lower electronic states. Each crystal's potential comes from a bulk run of its own. The plane waves fade out smoothly around 450 eV in r²SCAN, 360 eV in PBEsol and 570 eV in LAK. The conductance per area, G, is averaged over the electrons' energies at 300 K, with the atoms at rest, and is summed over 549 inequivalent k-points in r²SCAN, which the program refined. With G₁ and G₂ the perfect crystals' ballistic conductances, the specific resistance is 1/G − (1/G₁ + 1/G₂)/2, a formula that takes the arriving electrons' directions to be randomised. 1 fΩ m² is 10⁻¹⁵ Ω m². Those sizes and methods are of the cell with 3.0 guests per nm². The clean boundary has the same cutoffs, in its own repeat.", "structure_found_by": "The clean boundary is flat, ordered and at 0 K. 764 trials on interatomic potentials, ranked by the learned potential PET-MAD, proposed its forms, at the crystal's own composition. r²SCAN relaxed the best in a periodic bicrystal, whose boundaries are about 12 Å apart, and this is the lowest that ended soundly, or the simplest that ties with it. It was then set between two perfect crystals at r²SCAN's lattice, which were held at the offset of that bicrystal's grains, and r²SCAN relaxed the 19 Å between them again, in a slab with about 7 Å or more of each. At 1.0 guests per nm², a learned potential proposed the guest's sites, r²SCAN relaxed 7 of them, and the lowest sound one was taken. Each denser cell starts from that site in a smaller repeat, with no new search, so it needn't be the lowest form at its coverage, and whether it would form wasn't calculated. Every cell was relaxed as a bicrystal with guests at one of its two boundaries, whose grains could part and slide, and then between perfect crystals as the clean one was. The guests are an ordered array, and not a random one. The dilute guest had no moment over 0.1 μB, so no cell has spin.", "tests": "On 15 ordered grain boundaries in 11 conductors, 25 Å of each crystal in the slab changed the resistance by at most 0.5%. Relaxing a region about 10 Å thicker around each of those boundaries changed its resistance by at most 2%. As a second code, SIESTA with TBtrans repeated 200 of our smaller ordered boundaries in PBEsol, on the same structures and by the same formula. Of those, 95 had a guest, and 183 were drawn at random. It gave no result on 2 more. Our DFT code's whole resistance differed from SIESTA's by a median 1.3%, and by at most 20%. In seven null tests, in which the guest was the host's own atom in a shaken supercell, the resistance came within 1.5% of the clean boundary's, and our margin for a real change is twice that. Without the refined run, what the guests add in the main method moved by a median 0.2% of the clean boundary's resistance, and by at most 3%, in 51 cells of 19 cases. A null test at copper's coherent twin was then 3.6% off, so without that run the margin is 7% at a boundary that reflects under a tenth.", "lab_check": "We found no usable measurement of what a known amount of an impurity adds to a boundary's resistance. On elemental metals' clean boundaries this method missed its lab check, as in earlier studies, since real polycrystals resisted up to several times as much.", "the_dilute_site": {"about": "In r²SCAN, PBEsol and RPBE, on r²SCAN's structures, scaled to each method's lattice, at a fixed length and at 0 K. A negative energy favours the boundary over the guest's lowest such site in the bulk. In 20 tests, twice the area moved such an energy by about 0.04 eV on average (3 to 6% of the mean size), and by 0.2 eV at most. The lab check above isn't of these energies.", "sort": "in place of Ru", "distance_from_the_boundary's_plane_A": 0.08, "segregation_energy_eV": {"r²SCAN": -0.57, "PBEsol": -0.62, "RPBE": -0.49}}, "by_coverage": [{"guests_per_nm2": 1.0, "guests'_spacing_along_their_rows_and_between_those_A": [9.4, 10.6], "doubts": ["Some of these results are doubtful; see the notes after them."], "results": {"r²SCAN": {"specific_resistance_fOhm_m2": 0.97, "conductance_per_fOhm_m2": 0.5878, "perfect_crystal's_ballistic_conductance_per_fOhm_m2": 1.37, "percent_of_channels_reflected": 57.0, "program's_estimate_of_the_k_sum's_error_in_the_conductance_percent": 0.9}, "PBEsol": {"specific_resistance_fOhm_m2": 0.94, "conductance_per_fOhm_m2": 0.5982, "perfect_crystal's_ballistic_conductance_per_fOhm_m2": 1.37, "percent_of_channels_reflected": 56.2, "program's_estimate_of_the_k_sum's_error_in_the_conductance_percent": 0.9}, "LAK": {"specific_resistance_fOhm_m2": 1.0, "conductance_per_fOhm_m2": 0.576, "perfect_crystal's_ballistic_conductance_per_fOhm_m2": 1.36, "percent_of_channels_reflected": 57.8, "program's_estimate_of_the_k_sum's_error_in_the_conductance_percent": 0.8}}, "clean_boundary's_specific_resistance_fOhm_m2": {"r²SCAN": 1.12, "PBEsol": 1.07, "LAK": 1.18}, "added_resistance_fOhm_m2": {"r²SCAN": -0.15, "PBEsol": -0.13, "LAK": -0.18}, "added_as_percent_of_the_clean": {"r²SCAN": -13, "PBEsol": -12, "LAK": -15}, "agreement": "All 3 methods with a value have it lower the resistance, by 12% to 15%.", "in_r²SCAN": {"guest's_neighbours_within_1.25_times_its_shortest_bonds_A": {"Al": [2.44, 2.44, 2.52, 2.52, 2.53, 2.54, 2.68], "Ru": [2.72, 2.72, 2.8, 2.8, 2.95]}, "widening_over_the_clean_boundary_A": -0.03, "grains'_slide_from_the_start_A": 0.16, "largest_change_in_a_distance_under_3.5_A_from_the_start_A": 0.2, "guest's_Bader_charge_e": -1.2}, "notes_on_the_results": {"doubts": ["In r²SCAN and PBEsol and LAK this cell or the clean one lacks the second, refined self-consistent run, so their difference is less sure."]}}, {"guests_per_nm2": 3.0, "guests'_spacing_along_their_rows_and_between_those_A": [5.2, 6.5], "doubts": ["Some of these results are doubtful; see the notes after them."], "results": {"r²SCAN": {"specific_resistance_fOhm_m2": 1.01, "conductance_per_fOhm_m2": 0.5749, "perfect_crystal's_ballistic_conductance_per_fOhm_m2": 1.37, "percent_of_channels_reflected": 58.0, "program's_estimate_of_the_k_sum's_error_in_the_conductance_percent": 0.7}, "PBEsol": {"specific_resistance_fOhm_m2": 0.975, "conductance_per_fOhm_m2": 0.5862, "perfect_crystal's_ballistic_conductance_per_fOhm_m2": 1.37, "percent_of_channels_reflected": 57.2, "program's_estimate_of_the_k_sum's_error_in_the_conductance_percent": 0.7}, "LAK": {"specific_resistance_fOhm_m2": 1.05, "conductance_per_fOhm_m2": 0.5609, "perfect_crystal's_ballistic_conductance_per_fOhm_m2": 1.36, "percent_of_channels_reflected": 58.8, "program's_estimate_of_the_k_sum's_error_in_the_conductance_percent": 0.7}}, "clean_boundary's_specific_resistance_fOhm_m2": {"r²SCAN": 1.12, "PBEsol": 1.07, "LAK": 1.18}, "added_resistance_fOhm_m2": {"r²SCAN": -0.11, "PBEsol": -0.09, "LAK": -0.13}, "added_as_percent_of_the_clean": {"r²SCAN": -10, "PBEsol": -9, "LAK": -11}, "agreement": "All 3 methods with a value have it lower the resistance, by 9% to 11%.", "in_r²SCAN": {"guest's_neighbours_within_1.25_times_its_shortest_bonds_A": {"Al": [2.43, 2.43, 2.52, 2.52, 2.52, 2.55, 2.64], "Ru": [2.72, 2.72, 2.82, 2.82, 2.94]}, "widening_over_the_clean_boundary_A": -0.08, "grains'_slide_from_the_start_A": 0.2, "largest_change_in_a_distance_under_3.5_A_from_the_start_A": 0.14, "guest's_Bader_charge_e": -1.23}, "notes_on_the_results": {"doubts": ["In r²SCAN and PBEsol and LAK this cell or the clean one lacks the second, refined self-consistent run, so their difference is less sure."]}}], "the_boundary": {"about": "In r²SCAN, for the clean boundary in the periodic bicrystal. A bond joins unlike atoms within 3.23 Å. An atom is disturbed if its neighbours lie, as a root mean square, over a tenth of the shortest bond from their places in either grain.", "lattice_constants_A": [2.983, 2.983, 2.983], "energy_J_m2": 1.542, "excess_volume_A3_per_A2": 0.24, "repeat's_area_A2": 33.3, "the_boundary's_plane_is": "no mirror or glide plane", "disturbed_atoms_per_nm2": 36.0, "net_bonds_missing_per_nm2": 9.0, "shortest_distances_A": {"bicrystal": {"Al–Al": 2.7, "Al–Ru": 2.43, "Ru–Ru": 2.59}, "bulk": {"Al–Al": 2.98, "Al–Ru": 2.58, "Ru–Ru": 2.98}}}, "structure_at_3.0_guests_per_nm2": {"guest's_place_among_the_atoms_between_counted_from_0": 21, "repeat_in_the_plane_A": [[5.1668, 0.0, 0.0], [1.7223, 6.4441, 0.0]], "lower_crystal": {"fills_the_heights_below_A": 3.223, "vectors_A": [[-5.1668, 0.0, 0.0], [-1.7223, -6.4441, 0.0], [1.7223, 2.3015, 0.7972]], "atoms_A": [["Ru", 1.768, 6.346, 6.013], ["Al", 2.629, 6.807, 8.405]]}, "atoms_between_A": [["Al", 6.07, 5.887, 3.62], ["Ru", 3.49, 5.887, 3.619], ["Al", 0.918, 1.75, 4.432], ["Ru", 3.499, 1.745, 4.428], ["Al", 2.611, 4.037, 5.209], ["Ru", 5.197, 4.043, 5.208], ["Al", 4.348, 6.354, 6.008], ["Ru", 1.767, 6.352, 6.005], ["Ru", 1.776, 2.206, 6.838], ["Al", 4.376, 2.209, 6.851], ["Al", 6.055, 4.506, 7.57], ["Ru", 3.474, 4.496, 7.581], ["Ru", 3.489, 0.363, 8.388], ["Al", 0.896, 0.352, 8.393], ["Al", 2.738, 2.677, 9.239], ["Ru", 5.305, 2.698, 9.307], ["Al", 4.272, 4.947, 9.888], ["Ru", 1.706, 4.914, 9.984], ["Al", 4.41, 0.871, 10.678], ["Ru", 1.845, 0.883, 10.781], ["Al", 2.685, 5.417, 12.076], ["Cu", 5.208, 5.432, 12.076], ["Ru", 3.525, 3.019, 12.075], ["Al", 0.939, 3.04, 12.071], ["Ru", 1.84, 0.883, 13.372], ["Al", 4.407, 0.868, 13.474], ["Ru", 1.704, 4.91, 14.168], ["Al", 4.271, 4.945, 14.263], ["Ru", 5.305, 2.694, 14.844], ["Al", 2.738, 2.675, 14.914], ["Al", 0.895, 0.346, 15.759], ["Ru", 3.489, 0.359, 15.764], ["Ru", 3.476, 4.491, 16.571], ["Al", 6.056, 4.501, 16.58], ["Al", 4.376, 2.204, 17.301], ["Ru", 1.777, 2.201, 17.314], ["Ru", 1.766, 6.345, 18.147], ["Al", 4.347, 6.349, 18.143], ["Al", 2.611, 4.03, 18.943], ["Ru", 5.196, 4.039, 18.943], ["Al", 0.919, 1.743, 19.718], ["Ru", 3.499, 1.739, 19.723], ["Al", 6.072, 5.88, 20.532], ["Ru", 3.489, 5.879, 20.531], ["Al", 4.35, 3.576, 21.328], ["Ru", 1.769, 3.575, 21.328]], "upper_crystal": {"fills_the_heights_above_A": 21.724, "vectors_A": [[5.1668, 0.0, 0.0], [1.7223, 6.4441, 0.0], [-1.7223, -2.3015, 0.7972]], "atoms_A": [["Ru", 3.495, 0.354, 15.744], ["Al", 2.634, -0.107, 18.136]]}}, "run_times": ["r²SCAN relaxation between two leads, in our DFT code (82 atoms): 14 s on one H200.", "r²SCAN relaxation of a bicrystal and its third vector, in our DFT code, 2 runs (180 atoms): 147 to 298 s each on 32 vCPUs (AMD EPYC, Intel Xeon).", "r²SCAN relaxation between two leads, in our DFT code (246 atoms): 633 s on 32 vCPUs (Intel Xeon).", "r²SCAN transmission in our DFT code, 2 runs (122 to 366 atoms): 78 to 460 s each on one H100.", "PBEsol transmission in our DFT code, 2 runs (122 to 366 atoms): 86 to 399 s each on one H100.", "LAK transmission in our DFT code (366 atoms): 557 s on one H100.", "r²SCAN transmission in our DFT code (122 atoms): 1,322 s on 32 vCPUs (Intel Xeon).", "PBEsol transmission in our DFT code (122 atoms): 525 s on 32 vCPUs (AMD EPYC).", "LAK transmission in our DFT code, 2 runs (122 atoms): 1,176 to 1,340 s each on 32 vCPUs (AMD EPYC 9755, Intel Xeon).", "r²SCAN relaxation of a bicrystal and its third vector, in our DFT code, 2 runs (60 atoms): 125 to 143 s each on 16 vCPUs (AMD EPYC 9755, Intel Xeon).", "r²SCAN relaxation between two leads, in our DFT code (82 atoms): 12 s on one H100."]}